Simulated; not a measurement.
{"formula": "Cu2GaTeS2", "space_group": "Cc", "property": "plasma frequency and Fermi velocity", "method": {"name": "r²SCAN", "program": "The DFT code and BoltzTraP2 26.3.1", "known_error": "In our tests on 28 metals, its plasma frequencies missed the measured ones by 13% in the median and were mostly too high, most of all in the magnets Fe and FeSn, at 1.7 and 2.6 times the measured."}, "notes": ["BoltzTraP2 interpolated the bands from 654 irreducible k-points. The sums over the Fermi surface are at 300 K, without spin–orbit coupling. The plasma frequency is Drude's, unscreened. All electrons are taken to have one mean free path λ, which isn't calculated. Correlations that make electrons heavier are left out."], "structure": {"cell": {"a": 6.741, "b": 11.556, "c": 6.743, "beta": 109.15}, "sites": [["Cu", "4a", 0, 0.08, 0], ["Cu", "4a", 0.0594, 0.2305, 0.5033], ["Ga", "4a", 0.0633, 0.399, 0.0409], ["Te", "4a", 0.4066, 0.0917, 0.1321], ["S", "4a", 0.4142, 0.2572, 0.6458], ["S", "4a", 0.4194, 0.4159, 0.1446]], "relaxed_in": "r²SCAN", "starting_structure": "a calculated one from the Open Quantum Materials Database"}, "values": {"plasma_frequency_eV": 2.66, "rms_fermi_velocity_1e5_m_per_s": 3.37, "resistivity_times_mean_free_path_1e-16_ohm_m2": 25.4, "lowest_plasma_frequency_eV": 2.42, "highest_plasma_frequency_eV": 2.97, "resistivity_times_mean_free_path_along_best_axis_1e-16_ohm_m2": 20.0, "resistivity_times_mean_free_path_along_worst_axis_1e-16_ohm_m2": 31.3}, "ground_state": {"method": "r²SCAN", "program": "dft", "energy_above_hull_meV_per_atom": 64, "magnetic_order": "none"}, "notes_on_the_results": {"notes": ["The plasma frequency is 2.97 eV at 13° from c, 2.56 at 13° from the normal to the bc plane and 2.42 along b, with a root mean square of 2.66. On their own k-mesh, these sums have 0.49 states per eV and atom at the Fermi level.", "The resistivity times λ is 20.0 × 10⁻¹⁶ Ω m² at 15° from c, 27.7 at 15° from the normal to the bc plane and 31.3 along b, with a harmonic mean of 25.4."]}, "run_times": {"this_property": ["r²SCAN single point with band energies, 5 runs (12 atoms, 192 k-points): from 17 s (bands at 86 k-points) to 68 s (bands at 654 k-points) on 16 vCPUs (AMD EPYC), summing to 3.6 min.", "BoltzTraP2, band interpolation and Boltzmann transport, 3 runs (12 atoms, 5 bands): from 3 s (86 irreducible k-points) to 4 s (654 irreducible k-points) on 4 vCPUs (Intel Xeon), summing to 10 s.", "Together these used 59 vCPU-minutes."]}}